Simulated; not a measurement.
{"formula": "PdP2", "space_group": "C2/c", "property": "point defect", "of": {"defect": "Si on P's site"}, "method": {"name": "DD-RSH-CAM supercell at one k-point, with the atoms held where r²SCAN left them after a search in PBEsol, and corrected for its size", "program": "VASP 6.6.1, with our DFT code for the band gap and the permittivities, our DFT code for the step to the valence-band top, and pydefect 0.10.1 for the correction", "known_error": "Four deep acceptors' levels were 0.4 to 1.2 eV deeper than measured. Any check of this hybrid's levels against measurement, here or in the notes, used r²SCAN's step from the supercell's highest filled level to the valence-band top. None was repeated with the hybrid's own step, which is used here. That step is calculated in our DFT code, and is taken to be the same in VASP."}, "notes": ["Charges from +1 to −1 were calculated, in a supercell of 54 atoms whose images lie 10.0 Å apart. There, at one mean-value k-point, away from Γ, VASP relaxed eight defect structures with PBEsol, and then, with r²SCAN, the best at each charge that the defect held. A relaxation stops, often at its first step in the second functional, once it is predicted to gain under 4 meV more in the first or 8 meV in the second, and that gain is counted. One that runs out of steps may have up to 50 meV left. The size correction (after Kumagai and Oba) uses a static permittivity of 18 to 21 by axis.", "This method can miss carriers that trap themselves on low-spin Co in its oxides, so it may miss one on Pd here, and a shallow level may in truth be deep.", "Only the nearest neighbours are listed, so longer bonds may be left out.", "A shallow level's depth isn't the hybrid's own, since the model takes its mass and permittivity from the study in r²SCAN."], "structure": {"cell": {"a": 6.894, "b": 5.864, "c": 5.887, "beta": 121.67}, "sites": [["Pd", "4c", 0.25, 0.25, 0], ["P", "8f", 0.1862, 0.1241, 0.334]], "relaxed_in": "r²SCAN", "starting_structure": "a calculated one from the Materials Project"}, "values": {"host_band_gap_eV": 0.86, "stable_charges": [0, -1], "transition_levels": [{"charges": "0/-1", "above_valence_band_eV": 0.02, "below_conduction_band_eV": 0.84, "kind": "shallow acceptor"}]}, "ground_state": {"method": "r²SCAN", "program": "our DFT code", "energy_above_hull_meV_per_atom": 0, "magnetic_order": "none"}, "notes_on_the_results": {"notes": ["VASP then ran DD-RSH-CAM on two of the defect's structures and on the perfect cell, with the atoms held. Those are the states that were stable in r²SCAN or might become so, and the hybrid hasn't tested any other charge. The valence-band top is the perfect cell's highest level, moved by DD-RSH-CAM's own step from its k-point to the true top, and the gap of 0.9 eV is DD-RSH-CAM's by our DFT code. The step from the perfect cell's highest filled level to the valence-band top is 0.40 eV, by two DD-RSH-CAM runs in our DFT code on r²SCAN's structures: the perfect supercell at its one k-point, and the crystal's own cell on a k-mesh. Having only one k-point shifts that level, usually downwards through the exact exchange, and counting the step from it cancels that error. DD-RSH-CAM's share of exact exchange falls from 100% at short range to 5% at long range, which is the inverse of the crystal's electronic permittivity, and is half way between at 0.4 Å. Where a band edge is made of d levels whose shell isn't full, DD-RSH-CAM's gap can be far too wide: by 1 to 3 eV in the monoxides from MnO to NiO (Liu et al., 2020, J. Phys.: Condens. Matter 32, 015502). In our tests it is 0.7 eV too wide in TiO₂, whose shell is empty, and in LiCoO₂, whose cobalt has no moment, it is 6.5 eV where HSE06 gives 4.2.", "As the Fermi level rises through the gap, the defect's charge goes from 0 to −1. (0/−1) is shallow: no deeper state of its hole was found, and a hydrogen-like model with a calculated band mass of 0.69 free-electron masses binds it by roughly 0.024 eV. No positive state was found to be stable in the gap.", "Counting from the valence-band top, the study from r²SCAN's energies, in HSE06's gap of 1.0 eV, has (0/−1) shallow, about 0.024 eV from the valence-band top by a hydrogen-like model.", "At a charge of −1, it has 2 P at 2.28 Å and 2 Pd at 2.37 Å, where P had 2 P at 2.22 Å and 2 Pd at 2.35 Å.", "The remaining notes are on the crystal's structure and ground state.", "At its size, the gap in r²SCAN is typically 20 to 40% too narrow, by our tests, and can be under half the real one."]}, "run_times": {"this_property": ["Our DFT code, r²SCAN DFPT permittivity and Born charges with their ground state (6 atoms, 216 k-points, 405-point k-mesh for the density and further k-points of its own for the field's response): 26 s on 16 vCPUs (AMD EPYC).", "Our DFT code, RPA@r²SCAN dielectric matrix at one q-point with its ground state (6 atoms, 9 k-points, 909 empty bands, 150 eV screening cutoff): 9 s on 16 vCPUs (AMD EPYC).", "Our DFT code, DD-RSH-CAM single point (6 atoms, 150 k-points): 37 s on 16 vCPUs (AMD EPYC).", "Our DFT code, DD-RSH-CAM's screened stand-in single point with band energies (6 atoms, 150 k-points, bands at 10 k-points): 99 s on 16 vCPUs (AMD EPYC).", "Our DFT code, r²SCAN single point (6 atoms, 100 k-points): 6 s on 4 vCPUs (AMD EPYC).", "Our DFT code, HSE06 single point with band energies (6 atoms, 150 k-points, bands at 10 k-points): 81 s on 16 vCPUs (AMD EPYC).", "Our DFT code, r²SCAN single point with band energies (6 atoms, 175 k-points, bands at 4 k-points): 6 s on 4 vCPUs (AMD EPYC).", "Our DFT code, r²SCAN DFPT Γ-point phonons, permittivity and Born charges with their ground state (6 atoms, 216 k-points, 405-point k-mesh for the density and further k-points of its own for the field's response): 43 s on 16 vCPUs (AMD EPYC).", "pydefect, finite-size charge corrections, 8 runs: 2 s each on 4 vCPUs, summing to 16 s.", "Our DFT code, DD-RSH-CAM single point of the perfect supercell for the step to the valence-band top (54 atoms, 1 k-point): 11 s on 16 vCPUs (Intel Xeon).", "Our DFT code, DD-RSH-CAM single point with band edges for the step to the valence-band top (6 atoms, 180 k-points): 10 s on 16 vCPUs (Intel Xeon).", "Its runs, timed or not, include those on the perfect crystal, and the semilocal search for the defect's structures."]}}